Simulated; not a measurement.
{"formula": "MnNbVSe4", "space_group": "Cm", "property": "surface energy and work function", "of": {"face": "(0 0 1)", "terminations": ["Se, with MnSe at 0.25 Å beneath it as cut", "V, with Se at 0.92 Å beneath it as cut"]}, "method": {"name": "r²SCAN on a slab", "program": "dft", "known_error": "In our r²SCAN tests on four faces of Fe and Ni, work functions were 0.25 to 1.0 eV too low, and Fe's mean surface energy matched measurement; other magnets' are untested."}, "notes": ["The slab was started in the crystal's magnetic order, and no other was tried at the face.", "The surface stress is rough: in our test on one face of a metal, it went from 0.8 to 1.9 N/m with the mesh and the thickness.", "The moments are sizes, for each element's outermost atoms, however deep those lie. Each is within a sphere whose radius is about 0.4 of its atom's shortest bond, so a change in that bond at the face changes the value by that alone.", "The cut breaks 12.1 V–Se (2.64 to 2.69 Å), 4.0 Mn–Se (2.67 Å) and 4.0 Mn–V (3.18 Å) bonds per nm², for the two new faces together.", "The slab's two sides differ, so its energy and stress are their means, and any pair of numbers is in the order of the terminations.", "The slab is bare and stoichiometric. A learned potential (PET-OMat) chose its cut and starting positions, from which r²SCAN relaxed it, with its middle held. A reconstruction may have been missed, and no other thickness was tried.", "The remaining notes are on the crystal's structure and ground state.", "r²SCAN can give a metal moments that are too large, or that the real one lacks, and can choose the wrong order."], "caution": "The crystal's structure or ground state is in some doubt; see the notes after the results.", "structure": {"cell": {"a": 13.797, "b": 3.603, "c": 6.369, "beta": 115.56}, "sites": [["Mn", "2a", 0, 0, 0], ["Nb", "2a", 0.2528, 0, 0.2898], ["V", "2a", 0.7463, 0, 0.698], ["Se", "2a", 0.115, 0, 0.4513], ["Se", "2a", 0.3617, 0, 0.0097], ["Se", "2a", 0.6379, 0, 0.9614], ["Se", "2a", 0.8871, 0, 0.5385]], "relaxed_in": "r²SCAN", "starting_structure": "a calculated one from the Open Quantum Materials Database", "slab": {"atoms": 28, "thickness_A": 11.5, "surface_cell": {"a": 7.21, "b": 7.14, "gamma": 75.1}}}, "values": {"mean_surface_energy_J_per_m2": 0.91, "work_function_eV": [5.17, 3.62], "mean_tensile_surface_stress_averaged_over_directions_N_per_m": 0.9, "outer_atoms_move_out_from_slab_middle_A": [{"Se": -0.01}, {"V": -0.59}], "moment_within_spheres_of_topmost_atoms_μB": [{"Mn": 4.05, "Nb": 0.03, "V": 2.02}, {"Mn": 4.22, "Nb": 0.06, "V": 1.31}], "their_moment_within_spheres_in_the_crystal_μB": [{"Mn": 4.21, "Nb": 0.34, "V": 2.03}, {"Mn": 4.21, "Nb": 0.34, "V": 2.03}]}, "ground_state": {"method": "r²SCAN", "program": "dft", "energy_above_hull_meV_per_atom": 73, "magnetic_order": "antiferromagnetic"}, "notes_on_the_results": {"notes": ["The remaining notes are on the crystal's structure and ground state.", "In its magnetic order, a distortion strains the crystal by up to 0.3% and shifts atoms by up to 0.02 Å, which is averaged out in the structure that is given.", "The ground state's bands, in r²SCAN, touch or overlap only slightly, and that functional can close a real gap."]}, "run_times": {"this_property": ["The learned potential PET-OMat, first guess at the structure, which DFT may not use (14 atoms): 10 s on 4 vCPUs (Intel Xeon).", "The learned potential PET-OMat, screening and relaxations of candidate slabs, 3 runs (at most 96 atoms): from 59 s (1 face) to 3.0 min (15 faces) on 16 vCPUs (Intel Xeon), summing to 5.0 min.", "r²SCAN relaxation in a fixed cell, 3 runs (28 atoms, spin-polarised, cell with vacuum): from 61 s (25 k-points, 7 steps) to 2.7 min (25 k-points, 9 steps) on 16 vCPUs (AMD EPYC), summing to 6.0 min.", "r²SCAN single point, 6 runs (spin-polarised): from 97 s to 3.0 min (both of those: 28 atoms, 64 k-points, cell with vacuum) on 16 vCPUs, summing to 13 min.", "Together these used 6.4 vCPU-hours.", "These runs were for 3 cuts of its faces together."]}}